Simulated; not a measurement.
{"film": "Ru", "face": "Ru(0001)", "precursor": "Ru(MeCp)2", "co_reactants": ["NH3"], "abbreviations": {"MeCpH": "1-methylcyclopentadiene, C6H8", "MeCp": "methylcyclopentadienyl, C6H7"}, "about": "A calculated cycle of thermal atomic layer deposition (ALD), in growth on one face of the film itself, so it says nothing of nucleation on another material. Its values are calculated, and use a measurement only where they say so. The precursor and the process may never have been tried, and volatility wasn't calculated. * marks an adsorbed species, (g) a gas and (s) a solid. Formulas show which atoms are joined, and no multiple bonds.", "caveat": "In rev-vdW-DF2's tests of this slab with Cl, CO and an adatom, a finer k-mesh than the energies' moved an energy of adsorption by up to 0.01 eV (0.5%), a wider cell (where the site was the same) by 0.01 eV (0.6%), and more held layers by 0.07 eV (3.3%), where the percentages are of those energies' mean size.", "series": ["Thermal ALD on Ru(0001) with NH3, in which the metal's precursor changes", "Thermal ALD on Ru(0001) from Ru(MeCp)2, in which the co-reactant changes", "Thermal ALD from Ru(MeCp)2 and NH3, in which the film or its face changes"], "conditions": "Ru(MeCp)2 at 10 Pa for 2 s, then NH3 at 100 Pa for 10 s, each followed by 5 s in vacuum.", "method": {"slab": "The slab was cut from the crystal at rev-vdW-DF2's lattice (a = 2.711, c = 4.276 Å), and is 6.4 Å thick, with its lowest 50% of atoms held.", "dft": "Plane-wave PAW DFT in our DFT code. Each adsorbed fragment and each step was calculated alone on a slab about 11 to 14 Å wide. Learned potentials proposed poses and paths, and rev-vdW-DF2 gave the structures and the adsorbates' harmonic vibrations. r²SCAN+rVV10, optB88-vdW and RPBE are single points on those. optB88-vdW is close kin to rev-vdW-DF2, so their agreement shows little. RPBE has no dispersion, and can leave a molecule unbound on those structures, which acts as a false barrier to its landing, so its kinetics means little for bulky precursors.", "network": "The steps were listed by rule: the loss of each ligand, the scissions of small fragments, chosen transfers of H and of ligands, and the ways to volatile products. A step outside that list may be faster. A metal complex or silane that any of our cycles doses is taken only in the pose in which it lands, even where a step makes it on the face. Some have a form that is lower by 0.2 to about 2 eV, so such a step can be far too slow. A larger ligand breaks down only by the one or two routes that a rough search with the learned potential PET-MAD found easiest, and takes H in one order. That choice matters: for one Ru precursor, adding other cycles' carbon fragments cut the growth 7 to 600 times, and the precursor's own deposition thousands of times.", "rates": "Harmonic transition-state theory, on the adsorbates' own modes less a saddle's lowest, with those under 50 cm⁻¹ raised to that, and ideal gases with their full entropy. There's no tunnelling, and equivalent paths count once. Diffusion and a molecule's landing in its adsorbed state are assumed to have no barrier. An atom joins or leaves a solid, with no barrier, as a bare adatom. On a flat face a lone one usually lies well above the solid, so the last ligand may leave more easily at a real step or island. A metal atom can also do so with one of the face's O, as at a kink, and in a further run with one halogen. Either can give etching, which may or may not be real. Where DFT's layers of a compound film's own elements, or of Al or Zn, gather into islands, atoms also pass straight between those and the solids, which can speed etching as well as growth, though a step's values are a lone adatom's. Other atoms first have to leave theirs.", "simulation": "Our own mean-field rate equations, with 15 sites a nm² and nothing fitted to measurements, ran from the clean face for up to 100 cycles. Residues can go on building up for thousands, so even a growth that isn't marked as still changing may later fall, or stop. By-products never return, one with a metal, Si or B but no C or H leaves no faster than its vapour pressure in that functional allows (where it isn't also a reactant, and the calculated solids and 100 Pa of O2 can make it up; RPBE's is often many powers of ten above the others', and can give false etching), and the face keeps its structure. In a cycle, residues stay on top and block the face, and a solid that their chemical potentials favour is only noted. The precursor was also run by itself, on the steps that all its cycles on this face share, and once more with its metal's carbides, nitrides, oxides and phosphides free to grow and one atomic layer of the film within reach. Any carbon of its own can also become graphite, with no barrier, in a third such run, and in no other. In those three its own O, and its N except on a nitride, are crowded as its other fragments are. No other solid has a surface of its own, so the model can miss the growth of an oxide that ends a real window. The cycles ended sooner only where they repeated exactly, or were very slow to integrate. Any others are marked as still changing if their deposit varied by over 5% plus 0.005 atoms a nm² in the last 30, unless they swing. A swing's mean can depend on the time steps. Bare foreign adatoms that are under 1e-20 a site name no solid, unless the face also holds islands of them, or bare carbon chains.", "crowding": "A fragment's binding weakens as in DFT's layers of it, or of one with the same two or more atoms other than H, and steeply beyond the densest, which a small cell can make too sharp for a large ligand. Any other, and NH3, is raised by the layer's spreading pressure times its van der Waals footprint, and if it's volatile by at most its binding. Any attraction in DFT's layers is left out, unless single atoms gather into islands. A gas with a calculated vapour pressure counts as volatile above 1e-4 Pa, a sharp switch that can itself start or stop the growth. Only this cycle's own layers lend their curves, so another cycle on this face may crowd the same fragment differently. A molecule that may lie on top of the layer takes almost no room, so one that evaporates slowly can pile up past a layer. A metal complex's saddle is raised as its reactants are, and any other by the mean of its two sides. There are no hydrogen bonds between unlike species, so NH3 and H2O are hindered too much. In 5678 of our rev-vdW-DF2 calculations of a fragment or a saddle in a layer of another, made after this rule was chosen, the mean rise was 0.52 eV, and 0.80 eV by this rule, whose mean error was 0.50 eV (77% of the rises' mean size). 40% of those layers were of O, CO, Cl or F, and 75% on pure metals. A full layer can jam, since a step's products need their whole size in it, which can give a false lack of growth. Growth can be very sensitive to those sizes: making one residue 7% smaller cut one cycle's a hundredfold, and giving fragments that differ only in H their own sizes, in place of one, moved some onsets by over 200 K, in several functionals alike. The model also assumes that H crowds only H, that bare metal atoms crowd only each other, that a co-reactant's own O, N, halogen, Si, B, Al or Zn species crowd only each other (but for O beside a halide or oxide precursor), and that all the rest crowd each other. In DFT's layers those groups do crowd each other. The assumption stands in for a real layer's defects and for reactions on top of it, so the groups' amounts can add up to more than a real face holds. One further run has a single group. Where a layer was calculated in two cells, and its lone fragment binds more strongly in the wider one than in the narrower, that gain is left out, as is any smaller repulsion."}, "checks_against_measurements": ["This model missed our pass mark against published processes (70% of each outcome right, and temperatures within 50 K, better than guessing their median and 75% in order). So did an earlier version, whose cases guided its changes. It ran at its own doses, on flat faces, and is fitted to no case, but wasn't built blind to any. Growth counted, self-limited or not, at any temperature that the paper tried, unless one foreign solid stayed favoured. The figures are rev-vdW-DF2's. Its new cases are too few for a pass. Of 6 processes that grew the metal, it grew it in 3, but all of those are just old cases with one more dose. In 6 that grew an oxide or a nitride, it grew no metal, but nothing else either. For 7 precursors, its temperatures of decomposition were a mean 219 K from the published ones (42% of the absolute temperature; +162 K with its sign), or 120 K (23%; +40 K) if their carbon can become graphite, against 85 K for guessing their median. Many of the published ones are only upper bounds, and one is disputed. On the old cases, which are no test of the changes, it grew the metal in 19 of the 24 that did (RPBE in 4, and rev-vdW-DF2 in 2 if every adsorbate crowds every other), and wrongly in 3 of the 11 that didn't. It was off by 78 K (16%; +58 K) in 18 lowest reported temperatures of growth, against 47 K for guessing, and by 267 K (50%; +255 K) in 8 of decomposition, or 126 K (24%; +37 K) with graphite, against 86 K. Temperatures outside 50 to 650 °C count as those ends, and without graphite 9 of the 15 precursors didn't decompose below 650 °C. Most of the processes that grew the metal burn the ligands of Ru, Rh or Ir, and none confirms the model's growth from a chloride, or of a silicide or an aluminide.", "Against the tabulated enthalpies of 26 whole reactions of 12 precursors (halides, carbonyls and RuO₄), for each molecule of precursor, the mean absolute error was 1.57 eV (47% of the mean size) in rev-vdW-DF2, 1.59 (47%) in r²SCAN+rVV10, 1.94 (57%) in optB88-vdW and 1.76 (52%) in RPBE. Every one was too far uphill in every method, so the methods' spread doesn't show this error. VASP repeated three of them in all but RPBE, and was a further 0.05 to 0.36 eV uphill (2% to 13% of the error). In rev-vdW-DF2, 93 differences between them of over 0.3 eV (5.1 on average) were 15% off, and 95% had the right sign. So rev-vdW-DF2 missed our pass mark (0.5 eV and 15%). For 3 that burn two precursors' ligands, the mean absolute error was 5.53 eV (8.9% of the mean size) in rev-vdW-DF2, 4.46 (7.1%) in r²SCAN+rVV10, 5.67 (9.1%) in optB88-vdW and 4.88 (7.8%) in RPBE. So rev-vdW-DF2 missed our pass mark (the same).", "Against 15 barriers of small molecules on Ru, Rh, Ir and NiAl, derived from measurements (three are those of functionals that match molecular beams, one of them RPBE), the mean absolute error was 0.41 eV (46% of the mean size) in rev-vdW-DF2, 0.50 (55%) in r²SCAN+rVV10, 0.35 (39%) in optB88-vdW and 0.16 (18%) in RPBE. On average rev-vdW-DF2 put the 7 from the gas 0.56 eV (77%) too low, the 5 splittings on the surface 0.29 eV (31%) too low and the 3 recombinations 0.28 eV (22%) too high. In rev-vdW-DF2, 29 differences between them of over 0.2 eV (0.87 on average) were 58% off, and 86% had the right sign. So rev-vdW-DF2 missed our pass mark (0.2 eV and 25%, with differences under 50% off and 85% right in sign). RPBE met it. Trends between faces are barely tested. No measured case had a halogen, a precursor or a large ligand, or was on Mo or a silicide.", "Against 9 binding energies of H, O and small molecules on Ru, Rh and Ir, derived from measurements, the mean absolute error was 0.33 eV (29% of the mean size) in rev-vdW-DF2, 0.49 (43%) in r²SCAN+rVV10, 0.33 (29%) in optB88-vdW and 0.29 (25%) in RPBE. In rev-vdW-DF2, all of them were too strong. RPBE's error is mostly that of NH₃ and two alkanes, which it binds too weakly or not at all. In rev-vdW-DF2, 7 differences between them of over 0.2 eV (0.61 on average) were 25% off, and 100% had the right sign. So rev-vdW-DF2 missed our pass mark (0.2 eV and 25%, with differences under 50% off and 85% right in sign). Trends between faces are barely tested. No measured case had a halogen, a precursor or a large ligand, or was on Mo or a compound."], "this_network": {"fragments": 63, "steps": {"with a saddle": 83, "with an estimated top": 2}, "layers": 12}, "how_steps_are_given": "Each functional's list is the reaction energy and the barrier (electronic, in eV), and log10 of the rate constant per second at 200, 300 and 400 °C. All are for the bare face, and count from reactants that lie apart, so crowding changes them. A rate is the constant times each reactant's coverage, and a landing's is for one site at its dose's pressure. The bonds and the prefactor are rev-vdW-DF2's, and the prefactor goes with the electronic barrier at 300 °C. The lists of fastest steps rank only scissions, chosen transfers and desorption, and not additions or most other reverse steps, which may be faster.", "cycle": {"simulation": "rev-vdW-DF2's at 400 °C", "outcome": "self-limited growth, with solid C favoured", "its last cycle's balance for each Ru atom, to two figures, without traces but with side reactions, which an endless supply of gas can make huge": "Ru(MeCp)2(g) + 12 NH3(g) → Ru(s) + 12 HCN(g) + 19 H2(g) + 0.096 N2(g)", "route": "One closed route along that cycle's net flows, for one unit of Ru. Others run beside it, so its net reaction needn't be the balance.", "net": {"reaction": "Ru(MeCp)2(g) + 12 NH3(g) → Ru(s) + 12 HCN(g) + 19 H2(g)", "electronic energy, and free energy at 200, 300 and 400 °C with each gas at 1 bar, in eV": {"rev-vdW-DF2": [25.65, 9.65, 7.23, 4.76], "r²SCAN+rVV10": [28.59, 12.58, 10.16, 7.69], "optB88-vdW": [24.28, 8.28, 5.86, 3.39], "RPBE": [24.09, 8.08, 5.66, 3.19]}, "agreement": "The functionals agree on the sign at 300 °C, where they differ by up to 4.50 eV, or 62% of its mean size.", "by_other_methods": {"about": "Enthalpy at 298 K, partly from measurement. The gases and the solid's free atoms are in each method, in Gaussians, with rev-vdW-DF2's vibrations. The atoms condense by their elements' measured enthalpies of sublimation (CRC Handbook, 2000), and a compound forms from its elements in rev-vdW-DF2. It has no spin–orbit coupling, whose lowering of a heavy atom would put deposition further downhill. No rate or simulation uses it. Against the tabulated enthalpies of 12 reductions of gaseous halides and oxides by H₂, the mean absolute error was 0.46 eV (20% of the mean size) in ωB97M-V, 0.55 (23%) in ωB97M(2) and 0.35 (15%) in CCSD(T). So ωB97M-V missed our pass mark (0.5 eV and 15%). On the 26 reactions by which the slabs' methods were checked, the mean absolute error was 0.72 eV (21% of the mean size) in ωB97M-V, 0.85 (25%) in ωB97M(2) and 0.32 (9.4%) in CCSD(T). On the 3 that burn ligands, the mean absolute error was 1.68 eV (2.7% of the mean size) in ωB97M-V, 1.68 (2.7%) in ωB97M(2) and 0.32 (2.1%) in CCSD(T) (on the 1 that gave a value). No scored case had Rh or Ir.", "enthalpy_at_25_°C_eV": {"CCSD(T)": 20.51, "ωB97M-V": 21.88, "ωB97M(2)": 21.53}}}, "doses": [{"dose": "Ru(MeCp)2", "sum": "Ru(MeCp)2(g) → Ru(s) + 2 CCHCHCHC* + 1/2 CCHCHC* + 7/2 H2(g)", "steps": [{"step": "Ru(MeCp)2(g) → Ru(MeCp)2*", "rev-vdW-DF2": [-1.3, 0.0, 3.7, 3.7, 3.6], "r²SCAN+rVV10": [-1.64, 0.0, 3.7, 3.7, 3.6], "optB88-vdW": [-1.27, 0.0, 3.7, 3.7, 3.6], "RPBE": [0.49, 0.49, -5.9, -4.9, -4.1]}, {"step": "Ru(MeCp)2* → Ru(cyclo[C(CH2)CHCHCHCH])(MeCp)* + H*", "rev-vdW-DF2": [-1.96, 0.43, 9.8, 10.5, 10.9], "r²SCAN+rVV10": [-2.13, 0.41, 10.1, 10.7, 11.1], "optB88-vdW": [-1.8, 0.55, 8.6, 9.5, 10.1], "RPBE": [-0.96, 0.7, 7.0, 8.1, 8.9], "bonds_at_the_saddle": "C–H 1.44 Å", "log10_prefactor": 14.3}, {"step": "Ru(cyclo[C(CH2)CHCHCHCH])(MeCp)* → Ru(MeCp)* + cyclo[C(CH2)CHCHCHCH]*", "rev-vdW-DF2": [0.05, 12.6, 12.7, 12.8], "r²SCAN+rVV10": [-0.92, 0.05, 12.6, 12.7, 12.8], "optB88-vdW": [-0.96, 0.0, 13.0, 13.1, 13.1], "RPBE": [-1.08, 0.11, 12.0, 12.2, 12.4], "bonds_at_the_saddle": "Ru–C 2.47 Å", "log10_prefactor": 13.2}, {"step": "Ru(MeCp)* → Ru(cyclo[C(CH2)CHCHCHCH])* + H*", "rev-vdW-DF2": [-0.07, 0.76, 5.6, 6.7, 7.6], "r²SCAN+rVV10": [-0.21, 0.75, 5.7, 6.8, 7.6], "optB88-vdW": [0.14, 0.87, 4.4, 5.8, 6.7], "RPBE": [0.47, 1.12, 1.8, 3.6, 4.9], "bonds_at_the_saddle": "C–H 1.58 Å", "log10_prefactor": 13.4}, {"step": "Ru(cyclo[C(CH2)CHCHCHCH])* → Ru* + cyclo[C(CH2)CHCHCHCH]*", "note": "Its top is the highest of several saddles.", "rev-vdW-DF2": [-0.51, 0.46, 8.4, 9.2, 9.7], "r²SCAN+rVV10": [-0.44, 0.58, 7.1, 8.1, 8.8], "optB88-vdW": [-0.52, 0.46, 8.4, 9.2, 9.7], "RPBE": [-0.16, 0.91, 3.7, 5.3, 6.4], "bonds_at_the_saddle": "Ru–C 2.29 Å", "log10_prefactor": 13.3}, {"step": "cyclo[C(CH2)CHCHCHCH]* → cyclo[C(CH)CHCHCHCH]* + H*", "times": "2", "rev-vdW-DF2": [0.16, 0.71, 6.9, 7.9, 8.7], "r²SCAN+rVV10": [0.09, 0.68, 7.2, 8.3, 9.0], "optB88-vdW": [0.31, 0.84, 5.5, 6.8, 7.7], "RPBE": [0.31, 0.84, 5.5, 6.8, 7.7], "bonds_at_the_saddle": "C–H 1.62 Å", "log10_prefactor": 14.2}, {"step": "cyclo[C(CH)CHCHCHCH]* → cyclo[C(C)CHCHCHCH]* + H*", "times": "2", "rev-vdW-DF2": [-0.27, 0.37, 10.2, 10.8, 11.1], "r²SCAN+rVV10": [-0.32, 0.36, 10.3, 10.8, 11.2], "optB88-vdW": [-0.22, 0.42, 9.7, 10.3, 10.8], "RPBE": [-0.23, 0.4, 9.9, 10.5, 10.9], "bonds_at_the_saddle": "C–H 1.60 Å", "log10_prefactor": 14.0}, {"step": "cyclo[C(C)CHCHCHCH]* → cyclo[C(C)CCHCHCH]* + H*", "times": "2", "rev-vdW-DF2": [0.26, 0.84, 5.8, 7.1, 8.0], "r²SCAN+rVV10": [0.22, 0.84, 5.8, 7.1, 8.1], "optB88-vdW": [0.33, 0.91, 5.1, 6.5, 7.5], "RPBE": [0.34, 0.91, 5.0, 6.5, 7.5], "bonds_at_the_saddle": "C–H 1.65 Å", "log10_prefactor": 14.5}, {"step": "cyclo[C(C)CCHCHCH]* → CCHCHCHCC*", "times": "2", "rev-vdW-DF2": [-0.43, 0.79, 5.7, 7.2, 8.3], "r²SCAN+rVV10": [-0.51, 0.86, 5.1, 6.7, 7.8], "optB88-vdW": [-0.42, 0.69, 6.8, 8.1, 9.0], "RPBE": [-0.47, 0.46, 9.3, 10.2, 10.8], "bonds_at_the_saddle": "C–C 1.97 Å", "log10_prefactor": 14.2}, {"step": "CCHCHCHCC* → CCHCHCHC* + C*", "times": "2", "rev-vdW-DF2": [-0.71, 0.91, 3.8, 5.5, 6.6], "r²SCAN+rVV10": [-0.85, 1.0, 2.9, 4.7, 6.0], "optB88-vdW": [-0.72, 0.81, 4.9, 6.4, 7.4], "RPBE": [-0.7, 0.65, 6.6, 7.8, 8.6], "bonds_at_the_saddle": "C–C 2.04 Å", "log10_prefactor": 13.5}, {"step": "C* + H* → CH*", "times": "1/2", "rev-vdW-DF2": [-0.05, 0.79, 4.9, 6.4, 7.5], "r²SCAN+rVV10": [0.04, 0.86, 4.2, 5.8, 7.0], "optB88-vdW": [-0.11, 0.79, 5.0, 6.4, 7.5], "RPBE": [-0.12, 0.78, 5.1, 6.6, 7.6], "bonds_at_the_saddle": "C–H 1.62 Å", "log10_prefactor": 13.4}, {"step": "CH* + C* → CHC*", "times": "1/2", "rev-vdW-DF2": [0.3, 1.35, -1.4, 1.1, 2.9], "r²SCAN+rVV10": [0.41, 1.48, -2.8, 0.0, 1.9], "optB88-vdW": [0.32, 1.36, -1.5, 1.1, 2.8], "RPBE": [0.26, 1.31, -0.9, 1.5, 3.2], "bonds_at_the_saddle": "C–C 2.12 Å", "log10_prefactor": 13.0}, {"step": "CHC* + C* → CCHC*", "times": "1/2", "rev-vdW-DF2": [0.33, 1.23, 0.0, 2.3, 3.9], "r²SCAN+rVV10": [0.47, 1.34, -1.1, 1.4, 3.1], "optB88-vdW": [0.3, 1.25, -0.1, 2.2, 3.8], "RPBE": [0.27, 1.23, 0.1, 2.3, 3.9], "bonds_at_the_saddle": "C–C 1.90 Å", "log10_prefactor": 13.1}, {"step": "CCHC* + H* → CHCHC*", "times": "1/2", "rev-vdW-DF2": [-0.09, 0.56, 7.3, 8.3, 9.1], "r²SCAN+rVV10": [-0.06, 0.6, 6.9, 8.0, 8.8], "optB88-vdW": [-0.17, 0.56, 7.3, 8.4, 9.1], "RPBE": [-0.14, 0.56, 7.3, 8.4, 9.1], "bonds_at_the_saddle": "C–H 1.67 Å", "log10_prefactor": 13.3}, {"step": "CHCHC* + C* → CCHCHC*", "times": "1/2", "rev-vdW-DF2": [-0.28, 1.02, 2.0, 3.9, 5.3], "r²SCAN+rVV10": [-0.14, 1.16, 0.5, 2.7, 4.2], "optB88-vdW": [-0.3, 1.04, 1.8, 3.8, 5.1], "RPBE": [-0.34, 1.01, 2.1, 4.0, 5.4], "bonds_at_the_saddle": "C–C 2.00 Å", "log10_prefactor": 12.9}, {"step": "2 H* → H2*, with no saddle by assumption", "times": "7/2", "note": "Many starts of H2* fell apart as they relaxed on the learned potential PET-MAD, so the simulation lets it split and rejoin with no saddle, beside any path that has one. DFT didn't test that.", "reaction_energy_eV": {"rev-vdW-DF2": 0.71, "r²SCAN+rVV10": 0.77, "optB88-vdW": 0.67, "RPBE": 0.66}}, {"step": "H2* → H2(g)", "times": "7/2", "rev-vdW-DF2": [0.52, 0.52, 9.1, 9.9, 10.5], "r²SCAN+rVV10": [0.69, 0.69, 7.3, 8.5, 9.3], "optB88-vdW": [0.44, 0.44, 9.9, 10.6, 11.1], "RPBE": [0.28, 0.28, 11.6, 12.0, 12.3], "log10_prefactor": 14.5}, {"step": "Ru* → Ru(s)", "reaction_energy_eV": {"rev-vdW-DF2": -1.34, "r²SCAN+rVV10": -1.37, "optB88-vdW": -1.26, "RPBE": -1.24}}]}, {"dose": "NH3", "sum": "2 CCHCHCHC* + 1/2 CCHCHC* + 12 NH3(g) → 12 HCN(g) + 31/2 H2(g)", "steps": [{"step": "CCHCHCHC* → CHCHCHC* + C*", "times": "2", "rev-vdW-DF2": [0.32, 1.68, -4.2, -1.2, 0.9], "r²SCAN+rVV10": [0.22, 1.73, -4.7, -1.6, 0.6], "optB88-vdW": [0.41, 1.66, -4.0, -1.0, 1.1], "RPBE": [0.42, 1.67, -4.1, -1.1, 1.0], "bonds_at_the_saddle": "C–C 2.26 Å", "log10_prefactor": 13.6}, {"step": "CHCHCHC* → CCHCHC* + H*", "times": "2", "rev-vdW-DF2": [-0.25, 0.32, 10.8, 11.3, 11.6], "r²SCAN+rVV10": [-0.27, 0.32, 10.8, 11.2, 11.5], "optB88-vdW": [-0.21, 0.35, 10.5, 11.0, 11.3], "RPBE": [-0.23, 0.33, 10.7, 11.2, 11.5], "bonds_at_the_saddle": "C–H 1.60 Å", "log10_prefactor": 14.0}, {"step": "CCHCHC* → CHCHC* + C*", "times": "5/2", "rev-vdW-DF2": [0.28, 1.3, -0.4, 1.9, 3.6], "r²SCAN+rVV10": [0.14, 1.3, -0.4, 2.0, 3.6], "optB88-vdW": [0.3, 1.33, -0.7, 1.7, 3.4], "RPBE": [0.34, 1.35, -1.0, 1.5, 3.2], "bonds_at_the_saddle": "C–C 2.00 Å", "log10_prefactor": 13.4}, {"step": "CHCHC* → CCHC* + H*", "times": "5/2", "rev-vdW-DF2": [0.09, 0.65, 7.6, 8.6, 9.3], "r²SCAN+rVV10": [0.06, 0.66, 7.5, 8.5, 9.2], "optB88-vdW": [0.17, 0.73, 6.7, 7.9, 8.7], "RPBE": [0.14, 0.7, 7.0, 8.1, 8.9], "bonds_at_the_saddle": "C–H 1.67 Å", "log10_prefactor": 14.3}, {"step": "CCHC* → CHC* + C*", "times": "5/2", "rev-vdW-DF2": [-0.33, 0.91, 4.3, 5.9, 7.1], "r²SCAN+rVV10": [-0.47, 0.86, 4.7, 6.3, 7.4], "optB88-vdW": [-0.3, 0.95, 3.9, 5.6, 6.8], "RPBE": [-0.27, 0.96, 3.7, 5.5, 6.7], "bonds_at_the_saddle": "C–C 1.90 Å", "log10_prefactor": 13.9}, {"step": "NH3(g) → NH3*", "times": "12", "rev-vdW-DF2": [-1.19, 0.0, 5.3, 5.2, 5.2], "r²SCAN+rVV10": [-1.3, 0.0, 5.3, 5.2, 5.2], "optB88-vdW": [-1.17, 0.0, 5.3, 5.2, 5.2], "RPBE": [-0.64, 0.0, 5.3, 5.2, 5.2]}, {"step": "CHC* → CH* + C*", "times": "5/2", "rev-vdW-DF2": [-0.3, 1.04, 2.1, 3.9, 5.3], "r²SCAN+rVV10": [-0.41, 1.07, 1.8, 3.7, 5.1], "optB88-vdW": [-0.32, 1.03, 2.2, 4.0, 5.4], "RPBE": [-0.26, 1.05, 2.0, 3.9, 5.2], "bonds_at_the_saddle": "C–C 2.12 Å", "log10_prefactor": 13.1}, {"step": "CH* → C* + H*", "times": "5/2", "rev-vdW-DF2": [0.05, 0.84, 5.2, 6.6, 7.6], "r²SCAN+rVV10": [-0.04, 0.82, 5.4, 6.8, 7.8], "optB88-vdW": [0.11, 0.9, 4.6, 6.1, 7.2], "RPBE": [0.12, 0.9, 4.7, 6.2, 7.2], "bonds_at_the_saddle": "C–H 1.62 Å", "log10_prefactor": 14.1}, {"step": "NH3* + N* → NH2* + NH*", "times": "12", "rev-vdW-DF2": [0.0, 1.21, 0.8, 2.8, 4.2], "r²SCAN+rVV10": [0.01, 1.29, 0.1, 2.2, 3.6], "optB88-vdW": [0.01, 1.22, 0.8, 2.8, 4.2], "RPBE": [0.14, 1.29, 0.0, 2.1, 3.6], "bonds_at_the_saddle": "N–H 1.17 Å, N–H 1.58 Å", "log10_prefactor": 13.5}, {"step": "NH2* → NH* + H*", "times": "12", "rev-vdW-DF2": [-0.68, 0.69, 7.2, 8.2, 9.0], "r²SCAN+rVV10": [-0.77, 0.69, 7.2, 8.2, 9.0], "optB88-vdW": [-0.62, 0.75, 6.6, 7.7, 8.5], "RPBE": [-0.55, 0.79, 6.1, 7.3, 8.2], "bonds_at_the_saddle": "N–H 1.36 Å", "log10_prefactor": 14.3}, {"step": "NH* → H* + N*", "times": "24", "rev-vdW-DF2": [-0.18, 1.07, 3.3, 5.1, 6.3], "r²SCAN+rVV10": [-0.25, 1.1, 3.0, 4.8, 6.1], "optB88-vdW": [-0.13, 1.12, 2.9, 4.7, 6.0], "RPBE": [-0.15, 1.09, 3.2, 5.0, 6.2], "bonds_at_the_saddle": "N–H 1.44 Å", "log10_prefactor": 14.5}, {"step": "C* + N* → CN*", "times": "12", "rev-vdW-DF2": [0.95, 2.32, -10.8, -6.6, -3.6], "r²SCAN+rVV10": [1.06, 2.52, -13.0, -8.4, -5.1], "optB88-vdW": [0.9, 2.32, -10.9, -6.6, -3.6], "RPBE": [0.79, 2.24, -10.0, -5.8, -2.9], "bonds_at_the_saddle": "C–N 1.90 Å", "log10_prefactor": 13.8}, {"step": "CN* + H* → HCN*", "times": "12", "rev-vdW-DF2": [0.1, 0.85, 4.3, 5.9, 7.0], "r²SCAN+rVV10": [0.2, 0.9, 3.7, 5.4, 6.6], "optB88-vdW": [0.11, 0.86, 4.2, 5.8, 6.9], "RPBE": [0.16, 0.84, 4.4, 6.0, 7.1], "bonds_at_the_saddle": "C–H 1.47 Å", "log10_prefactor": 13.4}, {"step": "HCN* → HCN(g)", "times": "12", "rev-vdW-DF2": [2.05, 2.05, -4.6, -0.9, 1.7], "r²SCAN+rVV10": [2.3, 2.3, -7.3, -3.1, -0.2], "optB88-vdW": [1.86, 1.86, -2.7, 0.7, 3.1], "RPBE": [1.21, 1.21, 4.3, 6.4, 8.0], "log10_prefactor": 17.1}, {"step": "2 H* → H2*, with no saddle by assumption", "times": "31/2", "values": "as above"}, {"step": "H2* → H2(g)", "times": "31/2", "values": "as above"}]}]}, "competing_reactions": {"fastest_steps_of_each_reactant_and_ligand": {"Ru(MeCp)2*": [{"step": "Ru(MeCp)2* → Ru(cyclo[C(CH2)CHCHCHCH])(MeCp)* + H*", "values": "as above"}, {"step": "Ru(MeCp)2* → Ru(MeCp)2(g)", "rev-vdW-DF2": [1.3, 1.3, 3.5, 5.9, 7.5], "r²SCAN+rVV10": [1.64, 1.64, -0.1, 2.9, 5.0], "optB88-vdW": [1.27, 1.27, 3.9, 6.2, 7.8], "RPBE": [-0.49, 0.0, 13.0, 13.1, 13.1], "log10_prefactor": 17.3}, {"step": "Ru(MeCp)2* → Ru(MeCp)* + (MeCp)*", "rev-vdW-DF2": [-2.25, 1.23, 0.7, 2.9, 4.4], "r²SCAN+rVV10": [-2.38, 1.26, 0.3, 2.6, 4.1], "optB88-vdW": [-2.24, 1.27, 0.3, 2.5, 4.1], "RPBE": [-1.63, 1.43, -1.4, 1.1, 2.9], "bonds_at_the_saddle": "Ru–C 2.23 Å", "log10_prefactor": 13.7}], "NH3*": [{"step": "NH3* → NH3(g)", "rev-vdW-DF2": [1.19, 1.19, 3.7, 5.6, 7.0], "r²SCAN+rVV10": [1.3, 1.3, 2.4, 4.6, 6.1], "optB88-vdW": [1.17, 1.17, 3.9, 5.8, 7.2], "RPBE": [0.64, 0.64, 9.5, 10.4, 11.1], "log10_prefactor": 16.1}, {"step": "NH3* → NH2* + H*", "rev-vdW-DF2": [-0.18, 1.21, 1.0, 3.0, 4.4], "r²SCAN+rVV10": [-0.24, 1.24, 0.7, 2.8, 4.2], "optB88-vdW": [-0.12, 1.27, 0.4, 2.5, 3.9], "RPBE": [-0.01, 1.36, -0.6, 1.7, 3.2], "bonds_at_the_saddle": "N–H 1.42 Å", "log10_prefactor": 13.7}, {"step": "NH3* + N* → NH2* + NH*", "values": "as above"}], "(MeCp)*": [{"step": "(MeCp)* → cyclo[C(CH2)CHCHCHCH]* + H*", "rev-vdW-DF2": [-0.59, 0.21, 11.7, 11.9, 12.0], "r²SCAN+rVV10": [-0.67, 0.18, 12.0, 12.1, 12.3], "optB88-vdW": [-0.52, 0.29, 10.8, 11.1, 11.4], "RPBE": [-0.42, 0.35, 10.2, 10.7, 11.0], "bonds_at_the_saddle": "C–H 1.46 Å", "log10_prefactor": 13.7}]}, "the_precursor_alone": {"about": "One dose and purge of the precursor on the clean face at 400 °C, in rev-vdW-DF2's simulation.", "gases_given_off_less_taken_up_per_nm2": {"H2(g)": 5.3, "Ru(MeCp)2(g)": -1.5}, "left_on_each_nm2": {"CCHCHCHC*": 2.9, "CCHCHC*": 0.69, "CCHC*": 0.17}, "one_of_its_routes": "Ru(MeCp)2(g) → Ru(s) + 2 CCHCHCHC* + 1/2 CCHCHC* + 7/2 H2(g)", "steps": [{"step": "Ru(MeCp)2(g) → Ru(MeCp)2*", "values": "as above"}, {"step": "Ru(MeCp)2* → Ru(cyclo[C(CH2)CHCHCHCH])(MeCp)* + H*", "values": "as above"}, {"step": "Ru(cyclo[C(CH2)CHCHCHCH])(MeCp)* → Ru(MeCp)* + cyclo[C(CH2)CHCHCHCH]*", "values": "as above"}, {"step": "Ru(MeCp)* → Ru(cyclo[C(CH2)CHCHCHCH])* + H*", "values": "as above"}, {"step": "Ru(cyclo[C(CH2)CHCHCHCH])* → Ru* + cyclo[C(CH2)CHCHCHCH]*", "values": "as above"}, {"step": "cyclo[C(CH2)CHCHCHCH]* → cyclo[C(CH)CHCHCHCH]* + H*", "times": "2", "values": "as above"}, {"step": "cyclo[C(CH)CHCHCHCH]* → cyclo[C(C)CHCHCHCH]* + H*", "times": "2", "values": "as above"}, {"step": "cyclo[C(C)CHCHCHCH]* → cyclo[C(C)CCHCHCH]* + H*", "times": "2", "values": "as above"}, {"step": "cyclo[C(C)CCHCHCH]* → CCHCHCHCC*", "times": "2", "values": "as above"}, {"step": "CCHCHCHCC* → CCHCHCHC* + C*", "times": "2", "values": "as above"}, {"step": "C* + H* → CH*", "times": "1/2", "values": "as above"}, {"step": "CH* + C* → CHC*", "times": "1/2", "values": "as above"}, {"step": "CHC* + C* → CCHC*", "times": "1/2", "values": "as above"}, {"step": "CCHC* + H* → CHCHC*", "times": "1/2", "values": "as above"}, {"step": "CHCHC* + C* → CCHCHC*", "times": "1/2", "values": "as above"}, {"step": "2 H* → H2*, with no saddle by assumption", "times": "7/2", "values": "as above"}, {"step": "H2* → H2(g)", "times": "7/2", "values": "as above"}, {"step": "Ru* → Ru(s)", "values": "as above"}]}, "by_thermodynamics": {"about": "Each reactant's most favourable overall reaction by itself or with the film, whatever its rate, among the calculated solids and this network's gases, by rev-vdW-DF2's free energy at 300 °C.", "Ru(MeCp)2": {"reaction": "Ru(MeCp)2(g) → Ru(s) + 17/2 C(s) + 7/2 CH4(g)", "electronic energy, and free energy at 200, 300 and 400 °C with each gas at 1 bar, in eV": {"rev-vdW-DF2": [-4.5, -6.02, -6.3, -6.57], "r²SCAN+rVV10": [-4.58, -6.1, -6.38, -6.65], "optB88-vdW": [-4.69, -6.21, -6.49, -6.76], "RPBE": [-3.43, -4.95, -5.23, -5.5]}, "agreement": "The functionals agree on the sign at 300 °C, where they differ by up to 1.26 eV, or 21% of its mean size."}, "NH3": {"reaction": "NH3(g) → 3/2 H2(g) + 1/2 N2(g)", "electronic energy, and free energy at 200, 300 and 400 °C with each gas at 1 bar, in eV": {"rev-vdW-DF2": [0.84, -0.01, -0.12, -0.24], "r²SCAN+rVV10": [0.99, 0.14, 0.03, -0.09], "optB88-vdW": [0.77, -0.08, -0.19, -0.31], "RPBE": [0.8, -0.05, -0.16, -0.28]}, "agreement": "The functionals disagree on the sign at 300 °C, where they differ by up to 0.22 eV, or 176% of its mean size."}}, "decomposition_in_the_gas": {"method": "Single points in Gaussian bases in our DFT code, on PBE0-D3(BJ) structures, for the single steps that a search with the learned potential OrbMol-v2 found likeliest. Saddles have transition-state theory's rates, and bonds that break without one a ceiling, from rejoining at every collision. The rates are for 10 Pa of the vapour in 100 Pa of N2, and are forward ones alone, so less is lost where the products rejoin. Surfaces, chains and routes of several steps aren't counted, and can be far faster. Against 5 measured rates of silanes' and aluminium alkyls' eliminations at high pressure, the rates were off by a mean factor of 18.1 in ωB97M-V, 19.8 in PBE0-D3(BJ) and 86.0 in r²SCAN-D4. As free-energy barriers, in ωB97M-V, 8 differences between them of over 0.2 eV (0.68 on average) were 29% off, and 100% had the right sign. So ωB97M-V missed our pass mark (tenfold, with differences under 50% off and 85% right in sign). No transition metal's rate was checked, nor the slowing at low pressure. These rates aren't in the simulation.", "Ru(MeCp)2": {"fastest_at_400_°C": "Ru(MeCp)2 → Ru(cyclo[C(CH2)CHCHCHCH])(MeCp) + H", "log10 of a ceiling on the calculated channels' forward rate per second at 200, 300 and 400 °C": {"ωB97M-V": [-26.0, -18.5, -13.2], "PBE0-D3(BJ)": [-24.1, -16.9, -11.9], "r²SCAN-D4": [-22.9, -16.0, -11.0], "ωB97M(2)": [-25.9, -18.4, -13.2], "CCSD(T)": [-25.8, -18.4, -13.1]}}, "NH3": {"fastest_at_400_°C": "NH3 → NH2 + H", "log10 of a ceiling on the calculated channels' forward rate per second at 200, 300 and 400 °C": {"ωB97M-V": [-38.2, -29.6, -23.6], "PBE0-D3(BJ)": [-36.8, -28.6, -22.7], "r²SCAN-D4": [-36.3, -28.1, -22.3], "ωB97M(2)": [-38.4, -29.8, -23.8], "CCSD(T)": [-37.9, -29.4, -23.5]}}}}, "simulated_growth": {"about": "Simulated every 25 °C. Growth is the metal's atoms a nm² in the last cycle, and counts from 0.15. It's unlimited, as in chemical vapour deposition, if it's over 30 or if a dose of the precursor by itself still deposits over a quarter as much after 200 to 1,900 s of it, on the shared steps, which lack any traps or routes that this cycle's add. That deposit may then still be changing, by tenfold or more. What one reactant deposits otherwise is named at about that share, and etching is a net loss of the metal. Such rates assume an endless supply of gas. Self-limited growth needn't be saturated, since the cycle may clear the residues that stop a reactant by itself. A window is where growth is self-limited, the metal's share of the deposit is within 9 at.% of the film's, the precursor doesn't go on depositing with its residues, and no foreign solid is named. One is named only if it's favoured at the end of every dose (in unlimited growth, of the precursor's), among the elements and the incomplete set of compounds, nearly all binary, that were calculated. The face also has to hold over one atom a nm² of each of its foreign elements, even if only in whole ligands, so a solid may be favoured within a window too. Of several, the one that gains most for each of its atoms is named, though another may be more stable. Where the cycles swing, and no solid passes that test in all of them, one that passes it in over half of them is named. All four functionals put every checked deposition from a halide, a carbonyl or RuO4 too far uphill, by about half of its enthalpy's mean size, so a lack of growth, or etching, may be false even where they agree.", "doubt": "The precursor's carbon has no sink in the model's main runs, so any that stays shuts the face, and limits the growth by assumption. A lack of deposition by the precursor alone, or a window's upper end, is therefore no sign that it's stable. In the other limit, if its carbon can also become graphite with no barrier, which may be too easy, the precursor alone first goes on depositing at 375 °C in rev-vdW-DF2. Only bare C atoms and chains become graphite, so any other fragments can jam the face, and delay that by over 100 K.", "rev-vdW-DF2": {"outcomes": {"50 to 375 °C": "no growth of Ru, with solid C favoured", "400 °C": "self-limited growth, with solid C favoured", "425 to 650 °C": "self-limited growth"}, "°C": [100, 150, 200, 250, 300, 350, 400], "Ru in a cycle": [0, 0, 0, 0, 0, 0, 1.0], "Ru from the precursor alone, with no sink for its carbon": [0, 0, 0, 0, 0, 0, 0], "Ru from the precursor alone, if its residues can form solids, and its carbon graphite, with no barrier": [0, 0, 0, 0, 0, 0, 1.8], "C left in broken ligands by its first dose": [16, 17, 18, 18, 18, 18, 18], "at_375_°C_where_the_cycles_give_no_growth": {"left_on_each_nm2": {"N*": 6.3, "CCHCHCHC*": 3.3, "CN*": 0.41, "C*": 0.069}, "most_limiting_step": "C* + N* → CN*, in the dose and purge of NH3. Its barrier on the bare face is 2.32 eV. Made ten times faster both ways, it raises the growth a few cycles later from 0.13 to 0.43, the most of 21 tried that pile up no residue. Over the last 20 of 200 more cycles the mean growth is 0.43 with that haste, and 0.13 without."}}, "r²SCAN+rVV10": {"outcomes": {"50 to 400 °C": "no growth of Ru, with solid C favoured", "425 to 450 °C": "self-limited growth, with solid C favoured", "475 to 650 °C": "self-limited growth"}, "°C": [100, 150, 200, 250, 300, 350, 400], "Ru in a cycle": [0, 0, 0, 0, 0, 0, 0.015], "Ru from the precursor alone, with no sink for its carbon": [0, 0, 0, 0, 0, 0, 0], "Ru from the precursor alone, if its residues can form solids, and its carbon graphite, with no barrier": [0, 0.013, 0, 0, 0, 0, 0], "C left in broken ligands by its first dose": [18, 18, 17, 18, 18, 18, 18], "at_400_°C_where_the_cycles_give_no_growth": {"left_on_each_nm2": {"N*": 7.3, "CCHCHCHC*": 3.5}, "most_limiting_step": "C* + N* → CN*, in the dose and purge of NH3. Its barrier on the bare face is 2.52 eV. Made ten times faster both ways, it raises the growth a few cycles later from 0.015 to 0.15, the most of 21 tried that pile up no residue. Over the last 20 of 200 more cycles the mean growth is 0.15 with that haste, and 0.015 without."}}, "optB88-vdW": {"outcomes": {"50 to 325 °C": "no growth of Ru, with solid C favoured", "350 to 400 °C": "self-limited growth, with solid C favoured", "425 to 650 °C": "self-limited growth"}, "°C": [100, 150, 200, 250, 300, 350, 400], "Ru in a cycle": [0, 0, 0, 0, 0, 0.18, 1.4], "Ru from the precursor alone, with no sink for its carbon": [0, 0, 0, 0, 0, 0, 0], "Ru from the precursor alone, if its residues can form solids, and its carbon graphite, with no barrier": [0, 0, 0, 0, 0, 0, 2.2], "C left in broken ligands by its first dose": [16, 16, 17, 18, 18, 18, 17], "at_325_°C_where_the_cycles_give_no_growth": {"left_on_each_nm2": {"N*": 7.2, "CCHCHCHC*": 3.5, "CN*": 0.065}, "most_limiting_step": "CCHCHCHC* → CHCHCHC* + C*, in the dose and purge of NH3. Its barrier on the bare face is 1.66 eV. Made ten times faster both ways, it raises the growth a few cycles later from 0.023 to 0.053, the most of 19 tried that pile up no residue. Over the last 20 of 200 more cycles the mean growth is 0.066 with that haste, and 0.023 without."}}, "RPBE": {"outcomes": {"50 to 650 °C": "no growth of Ru"}, "°C": [100, 150, 200, 250, 300, 350, 400], "Ru in a cycle": [0, 0, 0, 0, 0, 0, 0], "Ru from the precursor alone, with no sink for its carbon": [0, 0, 0, 0, 0, 0, 0], "Ru from the precursor alone, if its residues can form solids, and its carbon graphite, with no barrier": [0, 0, 0, 0, 0, 0, 0], "C left in broken ligands by its first dose": [0, 0, 0, 0, 0, 0, 0], "at_400_°C_where_the_cycles_give_no_growth": {"left_on_each_nm2": {"N*": 4.1}, "most_limiting_step": "Ru(MeCp)2* → Ru(cyclo[C(CH2)CHCHCHCH])(MeCp)* + H*, in the dose and purge of Ru(MeCp)2. Its barrier on the bare face is 0.70 eV. Made ten times faster both ways, it raises the growth a few cycles later from 1.3e-07 to 1.3e-06, the most of 28 tried that pile up no residue. Over the last 20 of 200 more cycles the mean growth is 1.3e-06 with that haste, and 1.3e-07 without."}}, "rev-vdW-DF2, if every adsorbate crowds every other": {"50 to 500 °C": "no growth of Ru, with solid C favoured", "525 to 650 °C": "self-limited growth"}}, "one_simulated_cycle": {"about": "Cycle 7 of rev-vdW-DF2's simulation at 400 °C, on each nm². Only the largest amounts are given.", "doses": [{"dose": "Ru(MeCp)2", "gases_given_off_less_taken_up": {"H2(g)": 2.2, "HCN(g)": 2.1, "Ru(MeCp)2(g)": -1.0}, "left_after_its_purge": {"N*": 5.2, "CCHCHCHC*": 2.8, "CCHCHC*": 0.8, "CCHC*": 0.19}}, {"dose": "NH3", "gases_given_off_less_taken_up": {"H2(g)": 17, "NH3(g)": -12, "HCN(g)": 9.9, "N2(g)": 0.094}, "left_after_its_purge": {"N*": 5.2, "CN*": 2.1, "C*": 1.1, "CCHCHCHC*": 0.93}}]}, "simulated_window_up_to_400_°C": {"rev-vdW-DF2": "none", "r²SCAN+rVV10": "none", "optB88-vdW": "none", "RPBE": "none", "agreement": "No functional has one.", "rev-vdW-DF2, if every adsorbate crowds every other": "none", "self-limited growth, without the window's other conditions": {"rev-vdW-DF2": "400 °C", "r²SCAN+rVV10": "none", "optB88-vdW": "350 to 400 °C", "RPBE": "none"}}}